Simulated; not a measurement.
{"formula": "GdAgGe", "space_group": "P-62m", "property": "surface energy and work function", "of": {"face": "(1 0 -1 0)", "termination": "half a plane of GdAgGe, with Ag at 1.56 Å beneath it as cut"}, "method": {"name": "r²SCAN on a slab", "program": "dft", "known_error": "In our r²SCAN tests on four faces of Fe and Ni, work functions were 0.25 to 1.0 eV too low, and Fe's mean surface energy matched measurement; other magnets' are untested."}, "notes": ["The slab was started in the crystal's magnetic order, and no other was tried at the face.", "The surface stress is rough: in our test on one face of a metal, it went from 0.8 to 1.9 N/m with the mesh and the thickness.", "The moments are sizes, for each element's outermost atoms, however deep those lie. Each is within a sphere whose radius is about 0.4 of its atom's shortest bond, so a change in that bond at the face changes the value by that alone.", "The cut leaves half of one plane on each side, and a face that ends in a whole plane can have very different values.", "The cut breaks 16.4 Gd–Ag (3.21 to 3.36 Å), 13.1 Ag–Ge (2.75 to 2.78 Å), 9.8 Gd–Ge (2.99 to 3.03 Å), 6.6 Ag–Ag (3.11 Å) and 6.6 Gd–Gd (3.75 Å) bonds per nm², for the two new faces together.", "The slab is bare and stoichiometric. A learned potential (PET-OMat, with Tb for Gd) chose its cut and starting positions, from which r²SCAN relaxed it. A reconstruction may have been missed, and no other thickness was tried.", "The remaining notes are on the crystal's structure and ground state.", "r²SCAN can choose the wrong magnetic order in a metal."], "caution": "The crystal's structure or ground state is in some doubt; see the notes after the results.", "values": {"surface_energy_J_per_m2": 1.37, "work_function_eV": 3.62, "tensile_surface_stress_averaged_over_directions_N_per_m": 0.4, "outer_atoms_move_out_from_slab_middle_A": {"Ge": 0.07, "Gd": -0.14, "Ag": -0.32}, "moment_within_spheres_of_topmost_atoms_μB": {"Gd": 7.05}, "their_moment_within_spheres_in_the_crystal_μB": {"Gd": 7.09}}, "structure": {"cell": {"a": 7.19, "c": 4.241}, "sites": [["Gd", "3f", 0.4153, 0, 0], ["Ag", "3g", 0.7502, 0, 0.5], ["Ge", "1a", 0, 0, 0], ["Ge", "2d", "1/3", "2/3", 0.5]], "relaxed_in": "r²SCAN", "starting_structure": "a measured one from the Crystallography Open Database", "slab": {"atoms": 36, "thickness_A": 12.5, "surface_cell": {"a": 7.19, "b": 8.48, "gamma": 90.0}}}, "ground_state": {"method": "r²SCAN", "program": "dft", "energy_above_hull_meV_per_atom": 0, "magnetic_order": "antiferromagnetic", "kind_of_order_is_decided_in_this_method": false}, "notes_on_the_results": {"notes": ["Another cut of this face gives 1.37 J/m², as the mean of its two sides.", "Another cut of this face gives 1.38 J/m², as the mean of its two sides.", "The remaining notes are on the crystal's structure and ground state.", "Learned potentials relaxed some other structures of this formula and put them higher, and DFT didn't calculate them, so one may still be lower.", "The magnetic order is undecided, since the lowest states are too close to rank with confidence."]}, "run_times": {"this_property": ["The learned potential PET-OMat, first guess at the structure, which DFT may not use (18 atoms): 13 s on 4 vCPUs (AMD EPYC).", "The learned potential PET-OMat, screening and relaxations of candidate slabs, 3 runs (at most 96 atoms): from 40 s (1 face) to 3.4 min (10 faces) on 16 vCPUs (AMD EPYC), summing to 4.8 min.", "r²SCAN relaxation in a fixed cell, 5 runs (spin-polarised, cell with vacuum): from 87 s (18 atoms, 54 k-points, 4 steps) to 7.3 min (54 atoms, 18 k-points, 5 steps) on 16 vCPUs, summing to 24 min.", "r²SCAN single point, 9 runs (spin-polarised): from 1.7 min (18 atoms, 104 k-points, cell with vacuum) to 11 min (72 atoms, 25 k-points, cell with vacuum) on 16 vCPUs (AMD EPYC), summing to 43 min.", "Together these used 19 vCPU-hours.", "These runs were for 5 cuts of its faces together."]}}